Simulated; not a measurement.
{"material": "amorphous SiO₂/largely crystalline HfO₂ with an oxide layer of 50% Ca and 50% Sr", "family": "dipole layers between amorphous silica and largely crystalline hafnia", "design": {"dopant": "Sr", "codopant": "Ca", "share": 50}, "added_cations_1e14_per_cm2": {"Ca": 3.63, "Sr": 3.63}, "method": "Learned potentials made this structure. NEP89 quenched the two films, and PET-MAD relaxed them, and then, with every mass set to 25 u, melted the middle of the stack at 5000 K, held it at 3200 K for 4.5 ps, cooled it to 1400 K in 9 ps and then to 100 K, and relaxed it. r²SCAN at 500 eV (PAW, Γ point, dipole correction) then relaxed it for up to 12 steps, towards 0.12 eV/Å. Atoms tagged 0 stayed where the potentials put them, and those tagged 2 moved as one body. The undoped stacks' and crystalline oxides' values were calculated beforehand in the DFT code, with the same PAW files. A threshold shift is the vacuum step of a blank, which is the same stack with a layer of HfO₂, less this stack's.", "check_against_measurements": "This method missed its check: for six elements, differences between mean shifts were 0.32 V off, where 0.25 was allowed and predicting no change gives 0.44. That supports a large change's direction, and not its size. The other quantities are unchecked. No measured shift was compared for Ca. Measured with Sr alone, in other stacks: the most negative of five caps of unknown dose (Kirsch et al., Applied Physics Letters, 2008), whose shifts were 0.25 to 0.6 V in size (Sivasubramani et al., VLSI Symposium 2007).", "limits": "There is no silicon channel, gate metal or fixed charge, and the layer was put at the interface by hand. The potentials have no explicit long-range electrostatics. PET-MAD's energies favour large dipoles more than r²SCAN's do, so it probably exaggerates differences between layers. The slab's free faces can set its gap. The melt's height is fixed by an assumed volume for each oxide, which the added thickness mostly repeats.", "note": "This is one small glass. Its step scatters from glass to glass by 0.6 to 1.2 V, depending on the layer, so only the mean of many is a prediction. A state's shares are as the DFT code divides it among the atoms, and another division would give other shares.", "zero_of_the_shifts": "The blank only adds HfO₂ to HfO₂, which should shift nothing, yet its vacuum step lies 0.26 ± 0.05 V from that of the stack with no layer, for an unknown cause. So the zero of these shifts is unsure by about that much, and those from the blank were mostly more negative than the measured ones.", "threshold_shift_of_all_cells_V": {"mean": -1.178, "standard_error": 0.075, "cells": 127, "mean_from_the_stack_with_no_layer": -0.917}, "r2SCAN": {"vacuum_step_hafnia_less_silica_eV": -0.318, "slab_gap_eV": 4.145, "highest_filled_state_shares": {"O": 0.93, "Si": 0.0, "Hf": 0.03, "Sr": 0.01, "Ca": 0.02}, "lowest_empty_state_shares": {"O": 0.65, "Si": 0.19, "Hf": 0.02, "Sr": 0.1, "Ca": 0.04}, "threshold_shift_V": -1.097, "largest_force_left_eV_per_angstrom": 1.161, "dopants": {"Ca": {"effective_coordination_number": 4.95, "oxygen_bond_angstrom": 2.372, "share_of_its_oxygens_on_Si": 0.35, "share_of_its_oxygens_on_Hf": 0.65}, "Sr": {"effective_coordination_number": 5.35, "oxygen_bond_angstrom": 2.501, "share_of_its_oxygens_on_Si": 0.53, "share_of_its_oxygens_on_Hf": 0.47}}, "Si_O_Si_bridges": 45, "oxygens_on_one_Si": 6, "O_O_bonds": 0}, "structure_from_the_learned_potentials": {"cell_angstrom": [10.5, 10.5, 29.0], "elements": "O O O O O Si Si O Si Si Si O Si Si O O O Si O Si Si O O Si Si Si O O O O O Si O O O O O O O O Si O O O Si O O O O O O O O Si O O O Si Si O Si Si Si O Si O Si O O O O O Hf O O O Hf O Hf O O O O O O O Hf O O O Hf Hf O O O O Hf O O O O O O Hf Hf O Hf O Hf O O Hf O O Hf Hf O O Hf O Hf O Hf O Hf O Hf O O Hf O Hf O O Hf O O O O O O O Hf Hf Sr Ca O O O O Sr O Ca Ca O O Sr O Sr Ca", "tags": "1010110000001111001011010011000100110011101000010101110010110100101101102112222212121122122122212121111111122221112221122112111222121212212112111111111111111111", "positions_angstrom": [[10.185, 7.684, 10.788], [6.463, 9.793, 5.384], [8.41, 6.161, 12.576], [7.145, 3.904, 5.764], [6.198, 4.873, 12.558], [9.336, 0.902, 9.146], [5.062, 9.721, 6.222], [4.737, 3.018, 6.308], [2.286, 0.317, 6.301], [1.471, 7.931, 7.57], [6.609, 5.971, 8.657], [3.157, 4.156, 8.038], [2.011, 4.524, 12.203], [0.183, 6.158, 10.652], [1.375, 8.485, 9.081], [3.041, 5.271, 13.159], [5.326, 6.929, 8.282], [5.747, 4.28, 6.499], [1.324, 3.304, 13.015], [3.699, 2.698, 7.497], [0.52, 9.006, 10.306], [4.659, 3.087, 11.462], [3.79, 0.089, 5.665], [5.492, 3.4, 12.841], [8.681, 3.822, 6.332], [6.807, 9.943, 8.651], [9.982, 10.182, 9.975], [6.08, 7.418, 12.172], [4.597, 8.189, 6.112], [6.177, 4.528, 8.05], [0.676, 4.201, 8.676], [4.635, 1.839, 10.375], [8.748, 3.639, 7.952], [8.982, 10.395, 5.444], [2.435, 4.022, 10.683], [6.868, 5.891, 10.228], [1.889, 9.407, 7.013], [8.011, 6.479, 7.936], [9.703, 2.321, 9.89], [7.733, 0.735, 9.02], [2.099, 4.641, 9.219], [4.516, 2.015, 8.716], [6.497, 9.973, 12.548], [9.978, 0.842, 7.661], [9.97, 1.032, 6.045], [5.452, 10.163, 7.761], [8.366, 7.775, 5.622], [3.389, 0.883, 10.813], [2.732, 6.909, 7.318], [4.192, 9.042, 11.571], [0.962, 0.732, 5.437], [2.812, 0.088, 13.364], [6.074, 1.173, 10.75], [3.024, 10.161, 11.846], [9.45, 2.54, 5.685], [2.49, 1.681, 7.175], [6.561, 2.194, 13.08], [7.912, 9.303, 5.962], [5.813, 8.91, 11.515], [6.444, 9.062, 9.999], [9.066, 6.73, 6.676], [7.04, 6.092, 11.825], [4.341, 6.862, 6.973], [4.889, 5.607, 6.068], [7.063, 0.97, 12.09], [9.337, 5.275, 5.994], [9.736, 3.793, 9.204], [8.633, 0.989, 12.193], [0.046, 7.358, 7.006], [1.554, 6.129, 9.692], [9.518, 5.07, 10.208], [7.828, 9.237, 7.596], [9.486, 9.349, 22.076], [4.357, 4.061, 18.01], [1.173, 4.322, 16.373], [0.099, 0.599, 21.797], [6.818, 7.599, 23.167], [5.666, 2.349, 23.607], [4.227, 2.347, 22.087], [2.858, 9.341, 23.549], [9.317, 5.86, 20.029], [0.414, 5.85, 23.612], [1.66, 2.524, 18.776], [5.667, 5.852, 23.607], [6.996, 2.662, 19.21], [6.328, 0.271, 18.887], [6.818, 4.1, 23.172], [2.857, 5.844, 23.56], [3.881, 9.358, 19.848], [0.1, 4.097, 21.8], [9.483, 2.349, 22.079], [2.464, 7.58, 19.274], [2.821, 0.598, 21.602], [5.347, 4.097, 21.791], [2.858, 2.34, 23.566], [6.221, 9.308, 16.37], [9.485, 5.849, 22.075], [9.478, 9.406, 16.01], [0.414, 2.346, 23.616], [9.546, 4.053, 17.865], [4.014, 5.909, 19.894], [3.917, 0.52, 17.78], [6.227, 7.77, 18.892], [5.308, 2.1, 18.242], [0.13, 5.774, 17.261], [1.136, 7.693, 17.5], [10.302, 9.295, 17.818], [5.348, 7.595, 21.781], [4.229, 5.845, 22.086], [2.824, 7.585, 21.601], [8.105, 2.353, 23.544], [8.066, 7.376, 19.488], [6.216, 2.1, 16.556], [3.877, 7.644, 17.758], [1.566, 7.594, 23.186], [1.565, 4.094, 23.192], [8.074, 4.099, 21.588], [1.528, 1.727, 15.47], [5.229, 6.02, 18.082], [8.074, 0.603, 21.587], [6.815, 0.6, 23.17], [1.576, 5.638, 19.015], [2.468, 0.508, 19.31], [8.105, 9.35, 23.537], [2.808, 4.055, 19.433], [3.96, 2.253, 19.958], [8.155, 0.827, 19.474], [2.822, 4.087, 21.608], [0.415, 9.347, 23.614], [4.231, 9.346, 22.078], [9.209, 0.867, 17.811], [1.567, 0.595, 23.188], [9.096, 7.452, 17.849], [0.102, 7.6, 21.792], [8.429, 4.071, 19.508], [5.667, 9.349, 23.6], [8.106, 5.853, 23.539], [1.336, 9.264, 19.584], [8.076, 7.597, 21.585], [8.959, 9.341, 19.708], [9.336, 5.869, 15.73], [5.345, 0.599, 21.785], [0.293, 2.3, 16.912], [5.222, 9.306, 18.054], [0.31, 1.117, 13.281], [7.946, 7.713, 15.878], [5.882, 6.066, 16.181], [0.747, 5.606, 12.066], [7.067, 5.416, 18.744], [9.404, 2.342, 20.055], [2.734, 10.24, 15.726], [1.22, 0.281, 17.608], [2.7, 3.509, 14.902], [7.828, 0.601, 15.904], [4.83, 3.682, 14.264], [1.522, 9.585, 11.445], [9.764, 4.599, 13.778], [9.344, 2.444, 15.463], [7.491, 4.077, 16.194], [4.851, 6.047, 14.088]]}, "structure_after_r2SCAN": {"cell_angstrom": [10.5, 10.5, 29.0], "elements": "O O O O O Si Si O Si Si Si O Si Si O O O Si O Si Si O O Si Si Si O O O O O Si O O O O O O O O Si O O O Si O O O O O O O O Si O O O Si Si O Si Si Si O Si O Si O O O O O Hf O O O Hf O Hf O O O O O O O Hf O O O Hf Hf O O O O Hf O O O O O O Hf Hf O Hf O Hf O O Hf O O Hf Hf O O Hf O Hf O Hf O Hf O Hf O O Hf O Hf O O Hf O O O O O O O Hf Hf Sr Ca O O O O Sr O Ca Ca O O Sr O Sr Ca", "tags": "1010110000001111001011010011000100110011101000010101110010110100101101102112222212121122122122212121111111122221112221122112111222121212212112111111111111111111", "positions_angstrom": [[10.271, 7.568, 10.916], [6.463, 9.793, 5.384], [8.105, 5.748, 12.625], [7.145, 3.904, 5.764], [5.625, 4.944, 12.613], [9.375, 0.851, 9.175], [5.062, 9.721, 6.222], [4.737, 3.018, 6.308], [2.286, 0.317, 6.301], [1.471, 7.931, 7.57], [6.609, 5.971, 8.657], [3.157, 4.156, 8.038], [1.767, 4.053, 12.285], [0.213, 6.007, 10.75], [1.385, 8.377, 9.098], [2.813, 4.695, 13.257], [5.326, 6.929, 8.282], [5.747, 4.28, 6.499], [1.043, 2.727, 12.863], [3.699, 2.698, 7.497], [0.566, 8.878, 10.345], [4.57, 3.012, 11.296], [3.79, 0.089, 5.665], [5.257, 3.337, 12.729], [8.681, 3.822, 6.332], [6.807, 9.943, 8.651], [10.075, 10.12, 10.006], [6.176, 7.462, 12.084], [4.597, 8.189, 6.112], [6.177, 4.528, 8.05], [0.676, 4.201, 8.676], [4.517, 1.742, 10.297], [8.748, 3.639, 7.952], [8.982, 10.395, 5.444], [2.252, 3.709, 10.694], [6.761, 5.754, 10.243], [1.889, 9.407, 7.013], [8.011, 6.479, 7.936], [9.763, 2.296, 9.863], [7.767, 0.714, 9.039], [2.102, 4.531, 9.298], [4.516, 2.015, 8.716], [6.561, 10.018, 12.538], [9.978, 0.842, 7.661], [9.97, 1.032, 6.045], [5.452, 10.163, 7.761], [8.366, 7.775, 5.622], [3.252, 0.778, 10.604], [2.732, 6.909, 7.318], [4.273, 9.043, 11.435], [0.962, 0.732, 5.437], [3.061, 0.167, 13.217], [5.928, 1.032, 10.692], [3.1, 10.129, 11.743], [9.45, 2.54, 5.685], [2.49, 1.681, 7.175], [6.703, 2.458, 12.748], [7.912, 9.303, 5.962], [5.885, 8.922, 11.482], [6.535, 9.042, 9.975], [9.066, 6.73, 6.676], [6.746, 5.935, 11.856], [4.341, 6.862, 6.973], [4.889, 5.607, 6.068], [6.999, 1.017, 11.944], [9.337, 5.275, 5.994], [9.75, 3.768, 9.178], [8.56, 1.115, 11.8], [0.046, 7.358, 7.006], [1.64, 6.012, 9.88], [9.464, 5.036, 10.167], [7.828, 9.237, 7.596], [9.05, 7.657, 21.401], [3.896, 2.411, 17.302], [1.1, 2.605, 16.528], [-0.337, -1.093, 21.121], [6.382, 5.907, 22.492], [5.231, 0.657, 22.931], [3.791, 0.655, 21.411], [2.422, 7.649, 22.873], [8.939, 4.164, 19.326], [-0.022, 4.158, 22.937], [1.098, 0.72, 18.437], [5.231, 4.16, 22.931], [6.527, 0.982, 18.554], [5.967, -1.408, 17.976], [6.383, 2.408, 22.497], [2.421, 4.152, 22.885], [3.448, 7.648, 19.158], [-0.336, 2.406, 21.124], [9.048, 0.658, 21.404], [2.024, 5.921, 18.675], [2.385, -1.094, 20.926], [4.911, 2.405, 21.115], [2.422, 0.648, 22.89], [5.314, 7.572, 15.51], [9.049, 4.158, 21.4], [9.031, 7.766, 15.43], [-0.021, 0.655, 22.941], [9.01, 2.417, 17.18], [3.587, 4.216, 19.262], [3.476, -1.095, 17.147], [5.808, 6.212, 18.276], [4.873, 0.479, 17.549], [-0.269, 4.141, 16.802], [0.733, 6.01, 16.943], [9.892, 7.638, 17.196], [4.912, 5.904, 21.106], [3.794, 4.153, 21.41], [2.388, 5.893, 20.925], [7.67, 0.661, 22.869], [7.632, 5.685, 18.848], [5.738, 0.53, 15.824], [3.483, 5.861, 17.028], [1.131, 5.903, 22.51], [1.129, 2.402, 22.517], [7.639, 2.407, 20.912], [1.163, 0.418, 15.084], [4.874, 4.324, 17.61], [7.638, -1.089, 20.912], [6.379, -1.092, 22.494], [1.094, 4.094, 18.684], [2.012, -1.13, 18.698], [7.67, 7.658, 22.862], [2.256, 2.409, 18.683], [3.537, 0.611, 19.263], [7.703, -0.875, 18.816], [2.386, 2.395, 20.933], [-0.02, 7.655, 22.938], [3.796, 7.654, 21.403], [8.817, -0.82, 17.213], [1.131, -1.097, 22.512], [8.688, 5.759, 17.212], [-0.333, 5.908, 21.116], [7.967, 2.379, 18.868], [5.231, 7.657, 22.924], [7.671, 4.161, 22.864], [0.896, 7.628, 18.975], [7.641, 5.905, 20.909], [8.528, 7.667, 19.055], [9.322, 4.182, 14.994], [4.909, -1.093, 21.109], [-0.176, 0.665, 16.508], [4.689, 7.627, 17.439], [0.038, 0.468, 13.046], [7.794, 5.973, 15.141], [5.925, 4.564, 15.902], [0.532, 5.18, 12.125], [6.546, 3.812, 18.556], [8.937, 0.654, 19.38], [2.459, 9.006, 15.029], [0.834, -1.399, 16.913], [2.565, 2.184, 14.699], [7.321, -1.071, 15.314], [4.57, 2.964, 14.098], [1.607, 9.388, 11.499], [9.113, 3.554, 12.65], [8.969, 0.744, 14.993], [7.115, 2.438, 15.34], [4.416, 5.528, 14.672]]}, "run_times": ["melt and quench of 2 cells with the learned potential PET-MAD, 64 runs (160 atoms): 1,929 to 5,325 s each on 4 vCPUs (AMD EPYC, Intel Xeon).", "r²SCAN relaxation, 127 runs (160 atoms): 106 to 887 s each on 16 vCPUs (AMD EPYC, Intel Xeon).", "HSE06 single point, 4 runs (160 atoms): 398 to 723 s each on 16 vCPUs (AMD EPYC, Intel Xeon)."]}